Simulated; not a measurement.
{"property": "formation energy and charge levels of a defect in a 2D semiconductor or insulator", "host": "monolayer WSe₂ (2H)", "formula": "WSe2", "defect": "Ag on a site of W", "symbol": "Ag_W", "series": ["Atoms on a site of W, in monolayer WSe₂, with what is put in changing", "Monolayers with Ag on the site of a cation, with the host changing"], "method": "Plane-wave PAW DFT in our DFT code, on a free-standing monolayer that repeats only in its plane, with no symmetry and no vibrations. r²SCAN+rVV10 made 101 rough relaxations in a cell of 48 sites at one k-point, from different sites, remade bonds, random moves and net spins, and from the lowest neutral shapes among 120 relaxations in the learned potential PET-MAD and in another. r²SCAN+rVV10 relaxed the lowest few at each charge in the main cell of 108 sites at Γ, and HSE06, which has no dispersion here, relaxed the lowest few of those, and each charge's shape at the next. r²SCAN+rVV10 also tried HSE06's lowest. rev-vdW-DF2 relaxed only r²SCAN+rVV10's lowest, or failing that HSE06's. Each of these three functionals has its own lattice, which is held. Forces were brought under 0.025 eV/Å. The charges from −2 to +2 were tried. The screened hybrid is a single point on HSE06's structure. It is r²SCAN with a share of exact exchange that follows the sheet's calculated screening, from 6% at short range to 100% at long range. Spin–orbit coupling is only in the values that name it, which are single points with any moment along the normal. Each listed charge's lowest state in the main cell was tested by our DFT code's search for lower electronic states. A charged cell is corrected to a lone defect by our own form of the dielectric-slab correction (after Komsa and others, Phys. Rev. X 4, 031044), with r²SCAN+rVV10's static polarisabilities and the far atoms' potentials.", "lab_check_and_known_error": "This kind missed its lab check for levels, sites and ionisation energies, and passed it for the type of doping. The levels were measured by tunnelling in Mo and W dichalcogenides on substrates, while these sheets are free, and are themselves uncertain by 0.1 to 0.35 eV. With spin–orbit shifts added, HSE06's one-electron levels missed 21 measured depths by 0.30 eV on average (14% of the gap, against a mark of 10%), mostly by being shallower, and ordered 87% of clearly different pairs rightly. Its charge transition levels missed 12 by 0.29 eV (15%), the screened hybrid's by 0.27 (14%), and both ordered only 55% rightly. HSE06 had the measured type of doping in 24 of 26 cases, and the site, shape or spin in 10 of 14, some of them measured on thicker crystals, and two hosts' ionisation energies missed by 3% on average. Before doubtful measurements were set aside those were 25 of 29, 10 of 15 and, for three hosts, 6%. No formation energy was checked against a measurement. In r²SCAN+rVV10, and mostly in Mo and W dichalcogenides, a cell about twice as large moved formation energies and levels by 0.02 eV on average (under 1% of the mean energy or gap), though a shallow carrier's can move by 0.2. In that functional VASP repeated 49 formation energies to 0.02 eV on average (0.7% of their mean size), and 99 levels to under 0.01 eV (0.3% of the gap). In 59 cases from across this kind, a search with three times the starts found an HSE06 state that was over 0.1 eV lower (4% of a typical gap) at 10 of 195 charges, by up to 0.85 eV, though at none in a Mo or W dichalcogenide.", "definitions": "A defect counts as named while its guests stay near their sites and no other atom leaves its own by most of a bond. Other defects of the same atoms, such as swaps, weren't searched in full. Charge transition levels are thermodynamic, between the lowest shapes and spins found at each charge, and include the weakly screened energy of charging a sheet in vacuum. Of the band gaps, only the screened hybrid's and G₀W₀'s have that energy too, so a level just beyond another method's edge (a negative depth) can be inside a free sheet's gap. The screened hybrid's depths can be a few tenths of an eV too large, as its gap is mostly wider than G₀W₀'s and lacks spin–orbit coupling. A substrate or a dielectric would narrow the gap, and make donors and acceptors shallower. A carrier spreads over the cell if its mean weight on the outer half of the atoms is over 60% of that on all. A charge that is only such a carrier isn't counted, and a method that doesn't hold a charge has no value for its levels. A defect that is positive at mid-gap acts as a donor, and one that is negative as an acceptor, while a neutral one may still be a deep trap. There two charges are given where a level lies within 0.1 eV, and a neutral defect's spread carrier counts as given up. The screening length is 2π times the in-plane polarisability. One-electron levels are Kohn–Sham eigenvalues above that method's valence band, aligned by the far atoms with no charge correction. They're among the ten bands on either side of the last filled one, less those that spread over the cell. Without spin or spin–orbit coupling each holds two electrons. HSE06's solid reservoirs have r²SCAN+rVV10's cells, which are scaled to its own minimum unless they hold layers, chains or molecules. In a limit that is rich in one of the host's elements, the monolayer sets the other's, and no further compound is considered. A method in which the monolayer is unstable against its elements has no such limits. Heights count from the bent sheet, and nearest atoms are in Å from the defect's middle, with z along the normal. Moments are Hirshfeld's. A small v is a vacancy.", "notes": ["Ag_W(+1) has another spin within 0.05 eV in HSE06, so its spin is undecided.", "Ag_W(0) is counted, in r²SCAN+rVV10 and the runs that start from it, with a net spin of 3 μB and another shape. There: One Ag lies 0.36 Å sideways from a site of W, with 6 Se at 2.58 (×4) and 2.91 (×2) Å and 6 W at 3.07 (×2), 3.46 (×2) and 3.67 (×2) Å.", "Ag_W(0) has another spin within 0.05 eV in HSE06, so its spin is undecided.", "Ag_W(-1) has another spin within 0.05 eV in HSE06, so its spin is undecided.", "Ag_W(-2) has another spin within 0.05 eV in HSE06, so its spin is undecided.", "In HSE06 the level to the charge +2 lies well inside the valence band, and isn't listed.", "In the screened hybrid the charge -2 is stable over less than 0.15 eV, which is within the method's error."], "host_values": {"lattice_constants_Å": {"HSE06": [3.287], "r²SCAN+rVV10": [3.299], "rev-vdW-DF2": [3.304]}, "bonds_in_HSE06_Å": {"W–Se": [2.52]}, "band_gap_eV": {"HSE06": 2.08, "screened hybrid": 2.58, "r²SCAN+rVV10": 1.7, "rev-vdW-DF2": 1.6, "r²SCAN+rVV10 with spin–orbit coupling": 1.41, "G₀W₀ from r²SCAN, on HSE06's structure": 2.35}, "valence_band_from_the_vacuum_eV": {"HSE06": -5.47, "screened hybrid": -5.77, "r²SCAN+rVV10": -5.34, "rev-vdW-DF2": -5.31, "r²SCAN+rVV10 with spin–orbit coupling": -5.09}, "static_screening_length_in_r²SCAN+rVV10_Å": 44.1, "formation_energy_eV_per_formula_unit": {"HSE06": -1.94, "r²SCAN+rVV10": -1.62, "rev-vdW-DF2": -1.48}}, "formation_energy_when_neutral_eV": {"caution": "Some of these results are doubtful; see the notes after them.", "from fcc Ag and bcc W": {"HSE06": 5.81, "r²SCAN+rVV10": 5.36, "rev-vdW-DF2": 5.26}, "on the two limits": "They are lower bounds, since a guest's own compounds with the host's elements may form first, which can raise them by several eV.", "W-rich, with Ag from fcc Ag": {"HSE06": 5.81, "r²SCAN+rVV10": 5.36, "rev-vdW-DF2": 5.26}, "Se-rich, with Ag from fcc Ag": {"HSE06": 3.86, "r²SCAN+rVV10": 3.74, "rev-vdW-DF2": 3.78}, "notes_on_the_results": {"caution": ["At the charge 0, r²SCAN+rVV10 has another shape or spin than HSE06, and rev-vdW-DF2 starts from that."]}}, "charge_with_the_Fermi_level_at_mid_gap": {"HSE06": "0", "screened hybrid": "0", "r²SCAN+rVV10": "0", "rev-vdW-DF2": "0"}, "charges_stable_within_the_gap": {"HSE06": [1, 0, -1], "screened hybrid": [1, 0, -1, -2]}, "charge_transition_levels": [{"transition": "(+1/0)", "caution": "Some of these results are doubtful; see the notes after them.", "from_the_vacuum_eV": {"HSE06": -5.21, "screened hybrid": -5.22, "r²SCAN+rVV10": -5.18, "rev-vdW-DF2": -5.14, "r²SCAN+rVV10 with spin–orbit coupling": -5.13}, "above_the_valence_band_eV": {"HSE06": 0.27, "screened hybrid": 0.54, "r²SCAN+rVV10": 0.17, "rev-vdW-DF2": 0.17, "r²SCAN+rVV10 with spin–orbit coupling": -0.04}, "below_the_conduction_band_eV": {"HSE06": 1.81, "screened hybrid": 2.03, "r²SCAN+rVV10": 1.53, "rev-vdW-DF2": 1.43, "r²SCAN+rVV10 with spin–orbit coupling": 1.45}, "notes_on_the_results": {"caution": ["At the charge 0, r²SCAN+rVV10 has another shape or spin than HSE06, and rev-vdW-DF2 starts from that."]}}, {"transition": "(0/-1)", "caution": "Some of these results are doubtful; see the notes after them.", "from_the_vacuum_eV": {"HSE06": -4.26, "screened hybrid": -4.29, "r²SCAN+rVV10": -4.32, "rev-vdW-DF2": -4.3, "r²SCAN+rVV10 with spin–orbit coupling": -4.29}, "above_the_valence_band_eV": {"HSE06": 1.21, "screened hybrid": 1.48, "r²SCAN+rVV10": 1.02, "rev-vdW-DF2": 1.01, "r²SCAN+rVV10 with spin–orbit coupling": 0.8}, "below_the_conduction_band_eV": {"HSE06": 0.86, "screened hybrid": 1.1, "r²SCAN+rVV10": 0.68, "rev-vdW-DF2": 0.59, "r²SCAN+rVV10 with spin–orbit coupling": 0.61}, "notes_on_the_results": {"caution": ["At the charge 0, r²SCAN+rVV10 has another shape or spin than HSE06, and rev-vdW-DF2 starts from that."]}}, {"transition": "(-1/-2)", "from_the_vacuum_eV": {"HSE06": -3.2, "screened hybrid": -3.23, "r²SCAN+rVV10": -3.27, "rev-vdW-DF2": -3.39, "r²SCAN+rVV10 with spin–orbit coupling": -3.27}, "above_the_valence_band_eV": {"HSE06": 2.28, "screened hybrid": 2.54, "r²SCAN+rVV10": 2.07, "rev-vdW-DF2": 1.93, "r²SCAN+rVV10 with spin–orbit coupling": 1.82}, "below_the_conduction_band_eV": {"HSE06": -0.2, "screened hybrid": 0.04, "r²SCAN+rVV10": -0.37, "rev-vdW-DF2": -0.33, "r²SCAN+rVV10 with spin–orbit coupling": -0.4}}], "agreement_of_the_methods": "HSE06, r²SCAN+rVV10 and rev-vdW-DF2 agree on the sign of the formation energy from the elements, and span 0.55 eV, or 9% of the largest. HSE06, screened hybrid, r²SCAN+rVV10 and rev-vdW-DF2 agree on its charge at mid-gap. From the vacuum, the 4 functionals' (+1/0) levels span 0.08 eV, or 4% of HSE06's gap. From the vacuum, the 4 functionals' (0/-1) levels span 0.06 eV, or 3% of HSE06's gap. From the vacuum, the 4 functionals' (-1/-2) levels span 0.19 eV, or 9% of HSE06's gap.", "states": [{"charge": 1, "method": "HSE06", "net_spin_μB": 2, "structure": "One Ag lies 0.31 Å sideways from a site of W, with 6 Se at 2.59 (×2), 2.61 (×2) and 2.87 (×2) Å and 5 W at 3.10, 3.16, 3.31, 3.50 and 3.55 Å.", "largest_moments_μB": ["W 0.35", "W 0.34", "Se 0.25", "Se 0.24", "Ag 0.19", "Se 0.17", "Se 0.17"], "Bader_charges_e": ["Ag +0.30"], "one_electron_levels_in_the_gap_eV": {"HSE06": ["0.02: up, filled, 84% on Se, 9% on W, 7% on Ag", "0.16: up, filled, 65% on W, 33% on Se", "0.88: up, empty, 56% on W, 39% on Se, 6% on Ag", "0.98: up, empty, 60% on W, 35% on Se, 5% on Ag", "1.93: up, empty, 77% on W, 23% on Se", "0.18: down, filled, 84% on Se, 9% on W, 7% on Ag", "0.89: down, empty, 76% on Se, 15% on Ag, 9% on W", "0.96 (×2): down, empty, 57% on W, 38% on Se, 5% on Ag", "1.31: down, empty, 63% on W, 33% on Se"], "r²SCAN+rVV10 with spin–orbit coupling": ["0.35 (×3): empty", "0.41: empty", "0.51: empty", "0.66: empty", "1.29: empty"]}, "charge_correction_eV": 0.71, "nearest_atoms": ["Ag 0.00 0.00 0.00", "Se -0.21 1.93 -1.72", "Se -0.21 1.93 1.73", "Se 1.54 -1.27 1.68", "Se 1.54 -1.27 -1.68", "Se -1.95 -1.27 1.67", "Se -1.95 -1.27 -1.68", "W 1.42 2.76 0.00", "W 3.14 -0.30 0.00", "W -1.85 2.75 0.00", "W -3.54 -0.32 0.00", "W -1.90 -3.16 0.00", "W 1.48 -3.18 0.00", "Se 3.05 1.66 1.63", "Se 3.05 1.66 -1.63"], "next_states_found": [{"higher_by_eV": {"HSE06": 0.0}, "net_spin_μB": 4, "structure": "One Ag lies 0.19 Å sideways from a site of W, with 6 Se at 2.61 (×4) and 2.71 (×2) Å and 6 W at 3.21 (×2), 3.43 (×2) and 3.53 (×2) Å."}, {"higher_by_eV": {"HSE06": 0.02}, "net_spin_μB": 0, "structure": "One Ag lies 0.09 Å along the normal from a site of W, with 6 Se at 2.67 (×2), 2.70, 2.75 and 2.79 (×2) Å and 6 W at 3.37 Å."}]}, {"charge": 0, "method": "HSE06", "net_spin_μB": 5, "structure": "One Ag lies on a site of W, with 6 Se at 2.64 Å and 6 W at 3.39 Å.", "largest_moments_μB": ["Ag 0.40", "W 0.34", "W 0.34", "W 0.34", "W 0.34", "W 0.34", "W 0.34"], "Bader_charges_e": ["Ag +0.32"], "one_electron_levels_in_the_gap_eV": {"HSE06": ["0.28 (×2): up, filled, 60% on W, 36% on Se", "0.35: up, filled, 62% on W, 33% on Se, 5% on Ag", "1.89: up, empty, 75% on W, 25% on Se", "1.13 (×2): down, empty, 78% on Se, 13% on Ag, 9% on W", "1.38 (×2): down, empty, 57% on W, 38% on Se", "1.56: down, empty, 64% on W, 31% on Se"], "r²SCAN+rVV10 with spin–orbit coupling": ["0.04 (×2): filled", "0.20: filled", "0.27: filled", "0.51 (×2): empty", "0.58: empty", "0.72: empty", "0.92: empty"]}, "nearest_atoms": ["Ag 0.00 0.00 0.00", "Se 1.76 -1.02 1.68", "Se 1.77 -1.02 -1.68", "Se 0.00 2.03 -1.68", "Se -1.76 -1.02 1.68", "Se -1.76 -1.02 -1.68", "Se 0.01 2.03 1.68", "W -3.38 -0.03 0.00", "W -1.66 2.95 0.00", "W 1.72 -2.92 0.00", "W -1.71 -2.92 0.00", "W 3.39 -0.03 0.00", "W 1.68 2.94 0.00"], "next_states_found": [{"higher_by_eV": {"HSE06": 0.04}, "net_spin_μB": 3, "structure": "One Ag lies 0.22 Å sideways from a site of W, with 6 Se at 2.60 (×2), 2.62 (×2) and 2.83 (×2) Å and 6 W at 3.20, 3.25 (×2), 3.47 (×2) and 3.63 Å."}, {"higher_by_eV": {"HSE06": 0.08}, "net_spin_μB": 1, "structure": "One Ag lies 0.38 Å sideways from a site of W, with 6 Se at 2.58 (×4), 2.84 and 2.94 Å and 5 W at 3.05 (×2), 3.43, 3.46 and 3.67 Å. Its moments are opposed (a broken-symmetry state), so this isn't a true gap between multiplets."}]}, {"charge": -1, "method": "HSE06", "net_spin_μB": 4, "structure": "One Ag lies 0.30 Å sideways from a site of W, with 6 Se at 2.58 (×4) and 2.88 (×2) Å and 6 W at 3.13 (×2), 3.41 (×2) and 3.64 (×2) Å.", "largest_moments_μB": ["W 0.41", "W 0.41", "W 0.34", "W 0.34", "Ag 0.33", "W 0.29", "W 0.29"], "Bader_charges_e": ["Ag +0.34"], "one_electron_levels_in_the_gap_eV": {"HSE06": ["0.30 (×2): up, filled, 80% on Se, 11% on Ag, 9% on W", "0.41: up, filled, 60% on W, 37% on Se", "0.57: up, filled, 54% on W, 41% on Se, 5% on Ag", "0.62: up, filled, 59% on W, 35% on Se, 6% on Ag", "1.94: up, empty, 73% on W, 26% on Se", "0.60: down, filled, 84% on Se, 9% on W, 8% on Ag", "1.43: down, empty, 73% on Se, 17% on Ag, 9% on W", "1.52 (×2): down, empty, 57% on W, 38% on Se, 5% on Ag", "1.75: down, empty, 65% on W, 31% on Se"], "r²SCAN+rVV10 with spin–orbit coupling": ["0.15: filled", "0.18: filled", "0.23: filled", "0.35: filled", "0.41: filled", "0.44: filled", "0.82 (×2): empty", "0.97: empty", "1.08: empty"]}, "charge_correction_eV": 0.77, "nearest_atoms": ["Ag 0.00 0.00 0.00", "Se 1.80 -0.72 -1.71", "Se -1.80 -0.72 -1.71", "Se 1.80 -0.72 1.70", "Se -1.80 -0.72 1.70", "Se 0.00 2.34 -1.68", "Se 0.00 2.34 1.68", "W 1.73 -2.61 0.00", "W -1.73 -2.60 0.00", "W -1.64 3.25 0.00", "W 1.64 3.25 0.00", "W 3.40 0.26 0.00", "W -3.40 0.26 0.00", "Se 0.00 -3.48 -1.64", "Se 0.00 -3.48 1.64"], "next_states_found": [{"higher_by_eV": {"HSE06": 0.05}, "net_spin_μB": 2, "structure": "One Ag lies 0.23 Å sideways from a site of W, with 6 Se at 2.67 (×4) and 2.81 (×2) Å and 6 W at 3.15 (×2), 3.43 (×2) and 3.55 (×2) Å."}, {"higher_by_eV": {"HSE06": 0.09}, "net_spin_μB": 0, "structure": "One Ag lies 0.37 Å sideways from a site of W, with 6 Se at 2.62 (×2) and 2.77 (×4) Å and 4 W at 3.06 (×2) and 3.33 (×2) Å."}]}, {"charge": -2, "method": "HSE06", "net_spin_μB": 3, "structure": "One Ag lies 0.41 Å sideways from a site of W, with 6 Se at 2.57 (×4), 2.90 and 2.95 Å and 4 W at 3.04, 3.06, 3.40 and 3.50 Å.", "largest_moments_μB": ["W 0.50", "W 0.32", "Ag 0.30", "Se 0.26", "Se 0.26", "W 0.24", "Se 0.21"], "Bader_charges_e": ["Ag +0.34"], "one_electron_levels_in_the_gap_eV": {"HSE06": ["0.47: up, filled, 85% on Se, 9% on W, 6% on Ag", "0.50: up, filled, 76% on Se, 15% on Ag, 9% on W", "0.64: up, filled, 60% on W, 37% on Se", "0.77: up, filled, 53% on W, 41% on Se, 6% on Ag", "0.90: up, filled, 62% on W, 34% on Se", "0.69: down, filled, 85% on Se, 9% on W, 7% on Ag", "0.94: down, filled, 60% on W, 36% on Se", "1.58: down, empty, 72% on Se, 18% on Ag, 10% on W", "1.70: down, empty, 54% on W, 39% on Se, 7% on Ag", "1.77: down, empty, 62% on W, 35% on Se"], "r²SCAN+rVV10 with spin–orbit coupling": ["0.30: filled", "0.41 (×2): filled", "0.46: filled", "0.61: filled", "0.68 (×2): filled", "0.96: empty", "1.07: empty", "1.13: empty"]}, "charge_correction_eV": 3.05, "nearest_atoms": ["Ag 0.00 0.00 -0.03", "Se -1.86 -0.58 -1.69", "Se -1.84 -0.57 1.67", "Se 1.79 -0.64 1.71", "Se 1.81 -0.65 -1.74", "Se -0.08 2.39 -1.65", "Se -0.08 2.41 1.67", "W 1.70 -2.51 -0.01", "W -1.80 -2.47 -0.01", "W 1.53 3.35 0.00", "W -1.78 3.30 0.01", "W 3.38 0.32 -0.01", "W -3.48 0.45 0.00", "Se -0.06 -3.36 -1.63", "Se -0.06 -3.36 1.62"], "next_states_found": [{"higher_by_eV": {"HSE06": 0.02}, "net_spin_μB": 1, "structure": "One Ag lies 0.44 Å sideways from a site of W, with 6 Se at 2.57 (×4), 2.93 and 2.96 Å and 4 W at 3.02 (×2), 3.43 and 3.47 Å. Its moments are opposed (a broken-symmetry state), so this isn't a true gap between multiplets."}]}], "run_times": ["r²SCAN+rVV10 single point in our DFT code (48 atoms): 18 s on 4 vCPUs (AMD EPYC).", "r²SCAN+rVV10 rough relaxations of the search, up to eight in turn, in our DFT code, 27 runs (48 atoms): 57 to 4,576 s each on 4 vCPUs (AMD EPYC, Intel Xeon).", "relaxations with a learned potential, and not DFT (48 atoms): 8 s on one shared H100.", "relaxations with the learned potential PET-MAD, and not DFT (48 atoms): 99 s on 16 vCPUs (AMD EPYC).", "r²SCAN+rVV10 single point in our DFT code, 7 runs (108 atoms): 36 to 176 s each on 16 vCPUs (AMD EPYC, Intel Xeon, Intel Xeon Platinum 8488C).", "r²SCAN+rVV10 relaxation in our DFT code, 18 runs (108 atoms): 86 to 1,255 s each on 16 vCPUs (AMD EPYC, Intel Xeon).", "HSE06 single point in our DFT code (108 atoms): 14 s on one H200.", "HSE06 relaxation in our DFT code, 12 runs (108 atoms): 426 to 6,279 s each on 16 vCPUs (AMD EPYC, AMD EPYC 9755, Intel Xeon, Intel Xeon 6975P-C).", "HSE06 relaxation in our DFT code, 13 runs (108 atoms): 14 to 32 s each on one H200.", "HSE06 search for a lower electronic state in our DFT code, 9 runs (108 atoms): 899 to 6,687 s each on 32 vCPUs (AMD EPYC, AMD EPYC 9755, Intel Xeon).", "r²SCAN+rVV10 search for a lower electronic state in our DFT code, 10 runs (108 atoms): 249 to 2,381 s each on 16 vCPUs (AMD EPYC, Intel Xeon, Intel Xeon 6975P-C, Intel Xeon Platinum 8488C).", "screened hybrid single point in our DFT code (108 atoms): 24 s on one H100.", "screened hybrid single point with a search for a lower electronic state in our DFT code, 4 runs (108 atoms): 2,802 to 3,985 s each on 32 vCPUs (AMD EPYC).", "rev-vdW-DF2 single point in our DFT code (108 atoms): 27 s on 16 vCPUs (AMD EPYC).", "rev-vdW-DF2 relaxation with a search for a lower electronic state in our DFT code, 5 runs (108 atoms): 211 to 342 s each on 16 vCPUs (AMD EPYC, Intel Xeon, Intel Xeon 6975P-C).", "r²SCAN+rVV10 spin–orbit single point in our DFT code (108 atoms): 14 s on one H100.", "r²SCAN+rVV10 spin–orbit single point with a search for a lower electronic state in our DFT code, 4 runs (108 atoms): 715 to 5,060 s each on 32 vCPUs (AMD EPYC, Intel Xeon).", "screened hybrid single point with a search for a lower electronic state in our DFT code (108 atoms): 100 s on one H100.", "r²SCAN+rVV10 spin–orbit single point with a search for a lower electronic state in our DFT code (108 atoms): 56 s on one H100."]}